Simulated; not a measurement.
{"formula": "K2SmBiSe4", "space_group": "P2/m", "property": "effective masses", "method": {"name": "r²SCAN+rVV10 without spin–orbit coupling or phonons, as the bare bands' conductivity masses, averaged over each edge's carriers at 300 K", "program": "Our DFT code and BoltzTraP2 26.3.1", "known_error": "Without spin–orbit coupling, masses in compounds of Tl, Pb, Bi, Po or At can be far off, and in our tests on two lead chalcogenides were about four times the measured ones or more."}, "notes": ["A carrier's mass is the harmonic mean over directions.", "The distance to the next band is the least at one k-point, among the states within 0.1 eV of the edge.", "Spin–orbit coupling on its heavy atoms can change the masses markedly.", "Real 4f levels, which are left out, can lie within the gap, and then take the place of a band edge.", "Coordinates of k are in the reciprocal axes of the conventional cell.", "The remaining notes are on the crystal's structure and ground state.", "Sm is calculated as trivalent, with its 4f electrons held in the core, so their moment and levels are left out. Its PAW file is pslibrary's, regenerated with an added f projector that was set by agreement with VASP.", "Sm's empty 4f level may really lie below the conduction band, and narrow the gap.", "Without spin–orbit coupling, the gap in r²SCAN+rVV10 of a compound of Pb, Bi or Po can be far wider than the real one, as it is in PbTe and Bi₂Te₃.", "With spin–orbit coupling a gap in r²SCAN+rVV10 is usually too narrow, so it needn't be nearer the real one than the gap without.", "The ground state's values with spin–orbit coupling are our DFT code's without it, plus the changes that VASP finds in r²SCAN, since our DFT code can't add it with our PAW files that hold 4f electrons in the core."], "caution": "The crystal's structure or ground state is in some doubt; see the notes after the results.", "structure": {"cell": {"a": 7.398, "b": 4.255, "c": 7.961, "beta": 107.9}, "sites": [["K", "1a", 0, 0, 0], ["K", "1e", 0.5, 0.5, 0], ["Sm", "1f", 0, 0.5, 0.5], ["Bi", "1g", 0.5, 0, 0.5], ["Se", "2m", 0.2354, 0, 0.7125], ["Se", "2n", 0.2595, 0.5, 0.2855]], "relaxed_in": "r²SCAN+rVV10", "starting_structure": "a calculated one from the Alexandria database"}, "values": {"electron_mass_mₑ": 0.37, "electron_masses_by_direction_mₑ": {"along b": 0.19, "at 6° from the normal to the bc plane": 0.53, "at 6° from c": 1.3}, "electron_density_of_states_mass_mₑ": 0.64, "effective_density_of_conduction_states_at_300_K_per_cm3": 1.3e+19, "conduction_bottom_at": "zone-boundary point k = (0, 0, 0.5)", "distance_to_the_next_conduction_band_eV": 0.45, "hole_mass_mₑ": 1.1, "hole_masses_by_direction_mₑ": {"along a": 0.47, "along b": 2.3, "normal to the ab plane": 14}, "hole_density_of_states_mass_mₑ": 3.9, "effective_density_of_valence_states_at_300_K_per_cm3": 1.9e+20, "valence_top_at": "zone-boundary point k = (0, 0.5, 0)", "distance_to_the_next_valence_band_eV": 0.2}, "ground_state": {"method": "r²SCAN+rVV10", "program": "our DFT code", "energy_above_hull_meV_per_atom": 0, "magnetic_order_without_4f_moments": "none"}, "notes_on_the_results": {"notes": ["The remaining notes are on the crystal's structure and ground state.", "The ground state's band edges weren't searched for again with spin–orbit coupling, so its gap with that may be too wide."]}, "run_times": {"this_property": ["Our DFT code, r²SCAN+rVV10 single point with band energies, 5 runs (8 atoms, 36 k-points): from 12 s (bands at 72 k-points) to 17 s (bands at 320 k-points) on 16 vCPUs (Intel Xeon), summing to 67 s.", "BoltzTraP2, band interpolation and Boltzmann transport (8 atoms, 5 bands, 577 irreducible k-points): 7 s on 4 vCPUs (AMD EPYC).", "Together these used 18 vCPU-minutes."]}}